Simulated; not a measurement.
{"formula": "YTi2Co3", "space_group": "P4/mmm", "property": "relaxed structure and formation energy", "method": {"name": "r²SCAN", "program": "dft", "known_error": "On magnetic metals in our tests, it missed measured formation enthalpies by 0.08 eV per atom and volumes by 2% on average. Its competing phases and elements may have used any of our builds. Put on one zero, their energies agreed within 0.13 meV per atom in nine of ten, but about one magnetic run in fifty ended in another state."}, "notes": ["A learned potential took the relaxation's first steps, and DFT finished it. No distortion of lower symmetry was looked for, except any that an order of spins or orbitals brings, so the crystal may be unstable against one.", "The hull is built from a list of measured and predicted phases of these elements, in the same method. Most of those were relaxed by a learned potential and then loosely by DFT, which in a few left the potential's cell as it was.", "In our tests the cohesive energies of 22 transition metals missed by 0.4 eV per atom on average, and a compound carries its elements' errors in proportion.", "The states at the Fermi level are averaged over about 0.1 eV.", "A label such as Co1 counts that element's sites, in the structure's order.", "The formation energy is relative to hcp Y (ferromagnetic in r²SCAN, unlike the real metal; the moments lower that metal by about 40 meV per Y atom), ω-Ti (lower in r²SCAN than its usual form) and ferromagnetic fcc Co (lower in r²SCAN than its usual form).", "Our list of phases has no other structure of this formula, so none was compared.", "r²SCAN puts the magnetic metals Cr, Fe and Co too low in energy beside many of their compounds, so one that has been made can seem unstable, most of all where that element is among its competing phases. In our tests, the formation energies of CoSb, Co₂P, Zr₂Co, HfCo₂, FeGe, FeSi and Cr₃Si lay about 0.1 to 0.2 eV per atom above measured ones, but those of Pt's alloys with Cr or Fe (CrPt₃, FePt, FePt₃ and Fe₃Pt) lay about as far below.", "r²SCAN can give a metal moments that are too large, or that the real one lacks, and can choose the wrong order."], "structure": {"cell": {"a": 3.079, "c": 9.555}, "sites": [["Y", "1a", 0, 0, 0], ["Ti", "2g", 0, 0, 0.3435], ["Co", "1d", 0.5, 0.5, 0.5], ["Co", "2h", 0.5, 0.5, 0.2073]], "relaxed_in": "r²SCAN", "before_relaxation": {"source": "a calculated one from the Alexandria database", "space_group": "P4/mmm", "cell": {"a": 3.027, "c": 9.736}, "sites": [["Y", "1a", 0, 0, 0], ["Ti", "2g", 0, 0, 0.3443], ["Co", "1d", 0.5, 0.5, 0.5], ["Co", "2h", 0.5, 0.5, 0.2144]]}}, "values": {"formation_energy_eV_per_atom": -0.271, "energy_above_hull_meV_per_atom": 40, "cohesive_energy_eV_per_atom": 4.88, "band_gap_eV": 0.0, "states_at_fermi_level_per_eV_per_atom": 0.35, "unenhanced_sommerfeld_coefficient_mJ_per_K2_per_mol_of_atoms": 0.82, "density_g_per_cm3": 6.63, "volume_Å3_per_atom": 15.1, "magnetic_order": "ferromagnetic", "kind_of_order_is_decided_in_this_method": true, "net_moment_μB_per_formula_unit": 2.19, "dimensions_of_bonding": 3, "is_polar": false, "nearest_neighbours_Å": {"Ti–Co": 2.54, "Y–Co": 2.94}, "neighbours": {"Y": "8 Co at 2.94 Å, 4 Y at 3.08 Å and 2 Ti at 3.28 Å", "Ti": "8 Co (4 at 2.54 and 4 at 2.64 Å), 5 Ti (1 at 2.99 and 4 at 3.08 Å) and 1 Y at 3.28 Å", "Co1": "8 Ti at 2.64 Å and 6 Co (2 at 2.80 and 4 at 3.08 Å)", "Co2": "4 Ti at 2.54 Å, 5 Co (1 at 2.80 and 4 at 3.08 Å) and 4 Y at 2.94 Å"}, "lowest_mixture_of_other_formulas": [{"formula": "TiCo", "space_group": "Pm-3m", "share_of_atoms": 0.667, "formation_energy_eV_per_atom": -0.408, "structure_is_from": "the Materials Project"}, {"formula": "YCo", "space_group": "R-3m", "share_of_atoms": 0.333, "formation_energy_eV_per_atom": -0.116, "structure_is_from": "the Materials Project"}], "energy_above_that_mixture_meV_per_atom": 40}, "run_times": {"relaxation_and_ground_state": ["The learned potential PET-OMat, first guess at the structure, which DFT may not use (6 atoms): 9 s on 4 vCPUs (AMD EPYC).", "r²SCAN single point, 2 runs (6 atoms, spin-polarised): 10 s (128 k-points) and 32 s (486 k-points, light settings) on 4 vCPUs (AMD EPYC).", "r²SCAN relaxation, 3 runs (spin-polarised): from 10 s (6 atoms, 432 k-points, 7 steps) to 36 s (12 atoms, 243 k-points, 6 steps) on 16 vCPUs, summing to 58 s.", "r²SCAN single point, 14 runs: from 6 s (6 atoms, 486 k-points, light settings) to 23 s (12 atoms, 242 k-points, spin-polarised, light settings) on 4 vCPUs (AMD EPYC), summing to 3.8 min.", "r²SCAN single point, 5 runs (spin-polarised, light settings): from 10 s (12 atoms, 256 k-points) to 20 s (24 atoms, 128 k-points) on 16 vCPUs (AMD EPYC), summing to 66 s.", "r²SCAN single point with band energies (6 atoms, 972 k-points, bands at 234 k-points, spin-polarised): 19 s on 16 vCPUs (AMD EPYC).", "Together these used 57 vCPU-minutes."]}}